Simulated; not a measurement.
{"material": "Pm-3m VIr₃(100) on P4/nmm HfSiS(001)", "family": "joints between two conductors", "design": {"substrate": "HfSiS", "film": "VIr3", "fit": 1}, "method": "One abrupt interface between two stoichiometric slabs in vacuum, at 0 K, with the film strained to the substrate. Indices are on the axes of each space group's standard setting. Each crystal was relaxed beforehand in r²SCAN+rVV10 in VASP. The learned potential PET-MAD ranked its faces and endings, and with D3 chose the arrangement, and but for magnetic metals and some other magnets set the film's thinning and inner displacements and each slab's far face, which DFT holds as they are. r²SCAN+rVV10 in our DFT code (PAW, 480 eV, dipole correction) relaxed up to 6 Å on each side of the interface, and the same atoms of each slab alone, for up to three pairs of endings. The values are those of the pair with the highest work of separation less the cost of its two cuts, which is the potential's less what the bare slabs gain in DFT.", "check_against_measurements": {"summary": "The works were compared with published values for 30 pairs. The 6 pairs of solid elements, whose values rest on estimated surface energies, were 0.27 J/m² off (root mean square), but the 24 of a metal on a carbide, nitride or boride, mostly measured as liquid drops and then raised by 28% (the median by which the solid metals' calculated surface energies exceed their liquids' measured surface tensions), were 1.3 J/m² too high on average, and their differences hardly beat predicting none (1.15 against 1.26 J/m²). The work functions of 41 faces, nearly all of elements, were 0.31 eV off, and 0.11 eV too low on average. Works between other compounds, and the distance, are unchecked. About a fifth of the library was added after this comparison: most of its magnets, ordered alloys and semimetals, every crystal of over 24 atoms, and those with Pr, Nd or a noble gas.", "properties": {"work of separation": {"bar": "missed, with an error in a change of 1.18 J/m², against a bar of 0.45 and 1.44 for predicting no change", "least_change_taken_as_resolved": "1.45 J/m²"}, "contact potential": {"bar": "missed, with an error in a change of 0.41 eV, against a bar of 0.30 and 0.82 for predicting no change", "least_change_taken_as_resolved": "0.45 eV"}}}, "warnings": ["Nothing tests how far the two crystals would react in time, or whether this interface could be grown. Other faces, endings or oxygen contents can give very different values."], "caution": "Some of these results are doubtful; see the notes after them.", "substrate": {"formula": "HfSiS", "space_group": "P4/nmm", "lattice_lengths_A": [3.515, 3.515, 7.999], "face": "(001)", "cells_in_the_ending": 1, "outer_planes_before_relaxing": "S, Hf at 0.9 Å", "on_the_relaxed_bare_face": "each element's outermost atom lies at a depth of 0.0 Å for S, 1.0 Å for Hf and 3.1 Å for Si", "bare_work_function_eV": 4.77}, "film": {"formula": "VIr3", "space_group": "Pm-3m", "lattice_lengths_A": [3.8, 3.8, 3.8], "face": "(100)", "cells_in_the_ending": 1, "outer_planes_before_relaxing": "VIr, Ir₂ at 1.9 Å", "on_the_relaxed_bare_face": "each element's outermost atom lies at a depth of 0.0 Å for Ir and 0.1 Å for V", "note": "The lattice lengths are the unstrained crystal's, and the bare levels the strained film's.", "bare_work_function_eV": 5.12}, "fit": "4 cells of VIr₃(100) on 5 of HfSiS(001), with [001] along [120], in 61.8 Å² and 124 atoms; the film is strained by +3.4% and +3.4% in the plane and −2.2% along its normal", "values": {"work_of_separation_J_per_m2": 2.66, "shortest_distance_across_A": 2.26, "contact_potential_eV": 0.35}, "standard_errors": {}, "definitions": {"work_of_separation_J_per_m2": "The energy to part the interface into two relaxed slabs, with the film still strained.", "shortest_distance_across_A": "The shortest distance between an atom of the substrate and one of the film.", "contact_potential_eV": "The film's work function less the substrate's, on the bare faces that join."}, "search": ["the learned potential PET-MAD, with D3's dispersion, relaxed 32 placings of 2 pairs of endings, and has a work of separation of 2.81 J/m² for this one", "HfSiS ends, before relaxing and in one cell of its face, in S, Hf at 0.9 Å", "VIr₃ ends, before relaxing and in one cell of its face, in VIr, Ir₂ at 1.9 Å"], "other_endings": ["in the same DFT with VIr₃ ending in Ir₂, VIr at 1.9 Å, which ranks 0.36 J/m² behind: contact potential +0.44 eV and work of separation 2.35 J/m², with a bare work function of 5.21 eV for VIr₃ and Ir–S nearest across (its joined cell's furthest atom, of Ir, moved 0.24 Å)"], "bonding": "shortest distance across 2.26 Å (V–S, the film's atom first); contacts within 1.17 times their covalent radii and 0.7 Å of both atoms' shortest: V–S 8.1 per nm² at 2.26–2.65 Å, Ir–S 6.5 per nm² at 2.31–2.32 Å, V–Hf 1.6 per nm² at 3.06 Å", "structure": {"cell_A": [[3.515, 7.03, 0.0], [-7.03, 3.515, 0.0], [0.0, 0.0, 43.2]], "symbols": "S Hf Si Si Hf S S Hf Si Si Hf S S Hf Si Si Hf S S Hf Si Si Hf S S Hf Si Si Hf S S Hf Si Si Hf S S Hf Si Si Hf S S Hf Si Si Hf S S Hf Si Si Hf S S Hf Si Si Hf S Ir Ir V Ir Ir Ir V Ir Ir Ir V Ir Ir Ir V Ir Ir Ir V Ir Ir Ir V Ir Ir Ir V Ir Ir Ir V Ir Ir Ir V Ir Ir Ir V Ir Ir Ir V Ir Ir Ir V Ir Ir Ir V Ir Ir Ir V Ir Ir Ir V Ir Ir Ir V Ir", "substrate_atoms": 60, "positions_from_the_learned_potential_A": [[-1.76, 3.52, 7.18], [-3.51, 5.27, 8.15], [-3.52, 3.52, 10.26], [-1.76, 5.27, 10.26], [-1.76, 3.51, 12.39], [-3.51, 5.27, 13.28], [-1.76, 3.51, 15.21], [-3.51, 5.27, 16.1], [-3.52, 3.51, 18.23], [-1.76, 5.27, 18.23], [-1.76, 3.51, 20.32], [-3.54, 5.3, 21.27], [-1.76, 7.03, 7.18], [-3.51, 8.79, 8.15], [-3.52, 7.03, 10.26], [-1.76, 8.79, 10.26], [-1.76, 7.03, 12.39], [-3.51, 8.79, 13.28], [-1.76, 7.03, 15.21], [-3.51, 8.79, 16.1], [-3.52, 7.03, 18.22], [-1.76, 8.78, 18.22], [-1.77, 7.01, 20.37], [-3.51, 8.79, 21.08], [-5.27, 3.52, 7.18], [0.0, 1.76, 8.15], [3.51, 7.03, 10.26], [-5.27, 5.27, 10.26], [-5.27, 3.51, 12.39], [0.0, 1.76, 13.28], [-5.27, 3.51, 15.21], [0.0, 1.76, 16.1], [-7.03, 3.52, 18.22], [-5.27, 5.27, 18.23], [-5.25, 3.5, 20.37], [0.02, 1.73, 21.27], [1.76, 3.52, 7.18], [0.0, 5.27, 8.15], [-0.0, 3.52, 10.26], [1.76, 5.27, 10.26], [1.76, 3.51, 12.39], [0.0, 5.27, 13.28], [1.76, 3.51, 15.21], [0.0, 5.27, 16.1], [0.0, 3.52, 18.23], [1.75, 5.28, 18.22], [1.74, 3.53, 20.36], [0.03, 5.29, 21.27], [1.76, 7.03, 7.18], [-3.51, 1.76, 8.15], [-0.0, 7.03, 10.26], [-1.76, 1.76, 10.26], [1.76, 7.03, 12.39], [-3.51, 1.76, 13.28], [1.76, 7.03, 15.21], [-3.51, 1.76, 16.1], [-0.0, 7.03, 18.23], [-1.76, 1.75, 18.23], [1.77, 7.05, 20.37], [-0.03, 8.76, 21.27], [-2.63, 1.78, 36.02], [1.77, 6.16, 36.02], [0.02, 7.05, 34.41], [-0.88, 0.89, 34.3], [-2.64, 1.77, 32.4], [1.76, 6.16, 32.4], [0.0, 7.04, 30.58], [-0.88, 0.89, 30.58], [-2.64, 1.77, 28.72], [1.76, 6.16, 28.72], [0.01, 7.04, 26.98], [-0.89, 0.89, 26.86], [-2.65, 1.74, 24.97], [1.73, 6.16, 24.98], [-0.0, 7.03, 23.18], [-0.94, 0.86, 23.16], [-0.87, 5.29, 36.02], [0.01, 2.64, 36.02], [-1.74, 3.53, 34.41], [0.88, 4.4, 34.3], [-0.88, 5.28, 32.4], [-0.0, 2.65, 32.4], [-1.76, 3.53, 30.58], [0.88, 4.41, 30.58], [-0.88, 5.28, 28.72], [0.0, 2.65, 28.72], [-1.75, 3.52, 26.93], [0.87, 4.4, 26.86], [-0.88, 5.3, 24.97], [0.01, 2.65, 24.97], [-1.76, 3.52, 23.4], [0.91, 4.35, 23.17], [-6.15, 3.53, 36.02], [-1.75, 7.91, 36.02], [-3.5, 8.8, 34.41], [-4.4, 2.65, 34.3], [-6.15, 3.53, 32.4], [-1.76, 7.92, 32.4], [-3.51, 8.8, 30.58], [-4.39, 2.65, 30.58], [-6.15, 3.53, 28.72], [-1.76, 7.92, 28.72], [-3.51, 8.79, 26.92], [-4.4, 2.66, 26.86], [-6.16, 3.55, 24.98], [-1.74, 7.93, 24.98], [-3.52, 8.79, 23.35], [-4.43, 2.71, 23.16], [-4.39, 7.05, 36.02], [-3.51, 4.4, 36.02], [-5.26, 5.29, 34.41], [-2.64, 6.16, 34.3], [-4.39, 7.04, 32.4], [-3.52, 4.41, 32.4], [-5.27, 5.28, 30.58], [-2.64, 6.16, 30.58], [-4.39, 7.04, 28.72], [-3.51, 4.4, 28.72], [-5.26, 5.28, 26.97], [-2.63, 6.16, 26.86], [-4.39, 7.02, 24.98], [-3.54, 4.41, 24.97], [-5.27, 5.27, 23.18], [-2.58, 6.2, 23.16]], "relaxed_positions_A": [[-1.76, 3.52, 7.18], [-3.51, 5.27, 8.15], [-3.52, 3.52, 10.26], [-1.76, 5.27, 10.26], [-1.76, 3.51, 12.39], [-3.51, 5.27, 13.28], [-1.76, 3.51, 15.21], [-3.51, 5.27, 16.1], [-3.52, 3.51, 18.25], [-1.76, 5.28, 18.25], [-1.76, 3.51, 20.35], [-3.49, 5.29, 21.32], [-1.76, 7.03, 7.18], [-3.51, 8.79, 8.15], [-3.52, 7.03, 10.26], [-1.76, 8.79, 10.26], [-1.76, 7.03, 12.39], [-3.51, 8.79, 13.28], [-1.76, 7.03, 15.21], [-3.51, 8.79, 16.1], [-3.52, 7.03, 18.24], [-1.75, 8.79, 18.24], [-1.78, 7.01, 20.41], [-3.51, 8.79, 21.13], [-5.27, 3.52, 7.18], [0.0, 1.76, 8.15], [3.51, 7.03, 10.26], [-5.27, 5.27, 10.26], [-5.27, 3.51, 12.39], [0.0, 1.76, 13.28], [-5.27, 3.51, 15.21], [0.0, 1.76, 16.1], [-7.03, 3.52, 18.24], [-5.27, 5.27, 18.26], [-5.26, 3.49, 20.41], [-0.02, 1.74, 21.32], [1.76, 3.52, 7.18], [0.0, 5.27, 8.15], [-0.0, 3.52, 10.26], [1.76, 5.27, 10.26], [1.76, 3.51, 12.39], [0.0, 5.27, 13.28], [1.76, 3.51, 15.21], [0.0, 5.27, 16.1], [0.01, 3.52, 18.25], [1.75, 5.27, 18.24], [1.74, 3.54, 20.41], [0.01, 5.25, 21.32], [1.76, 7.03, 7.18], [-3.51, 1.76, 8.15], [-0.0, 7.03, 10.26], [-1.76, 1.76, 10.26], [1.76, 7.03, 12.39], [-3.51, 1.76, 13.28], [1.76, 7.03, 15.21], [-3.51, 1.76, 16.1], [-0.0, 7.03, 18.26], [-1.75, 1.75, 18.25], [1.78, 7.05, 20.41], [-0.02, 8.81, 21.32], [-2.63, 1.77, 36.07], [1.77, 6.15, 36.07], [0.02, 7.04, 34.46], [-0.88, 0.88, 34.35], [-2.64, 1.76, 32.45], [1.76, 6.16, 32.45], [0.0, 7.04, 30.63], [-0.88, 0.89, 30.63], [-2.64, 1.76, 28.77], [1.76, 6.16, 28.77], [0.01, 7.04, 27.02], [-0.88, 0.89, 26.94], [-2.64, 1.76, 25.04], [1.73, 6.17, 25.06], [0.0, 7.04, 23.27], [-0.9, 0.84, 23.26], [-0.87, 5.29, 36.07], [0.01, 2.64, 36.07], [-1.74, 3.53, 34.46], [0.88, 4.4, 34.35], [-0.88, 5.28, 32.45], [0.0, 2.64, 32.45], [-1.76, 3.52, 30.63], [0.88, 4.4, 30.63], [-0.88, 5.28, 28.77], [0.0, 2.64, 28.77], [-1.75, 3.52, 27.0], [0.88, 4.4, 26.94], [-0.88, 5.29, 25.04], [0.01, 2.64, 25.04], [-1.76, 3.52, 23.41], [0.93, 4.38, 23.26], [-6.14, 3.53, 36.07], [-1.75, 7.91, 36.07], [-3.5, 8.8, 34.46], [-4.4, 2.64, 34.35], [-6.15, 3.52, 32.45], [-1.76, 7.92, 32.45], [-3.51, 8.79, 30.63], [-4.39, 2.64, 30.63], [-6.15, 3.52, 28.77], [-1.76, 7.92, 28.77], [-3.51, 8.79, 27.0], [-4.39, 2.65, 26.94], [-6.14, 3.55, 25.06], [-1.73, 7.9, 25.06], [-3.51, 8.79, 23.4], [-4.44, 2.67, 23.26], [-4.39, 7.04, 36.07], [-3.5, 4.4, 36.07], [-5.25, 5.28, 34.46], [-2.64, 6.16, 34.35], [-4.39, 7.04, 32.45], [-3.51, 4.4, 32.45], [-5.27, 5.28, 30.63], [-2.63, 6.16, 30.63], [-4.39, 7.04, 28.77], [-3.51, 4.4, 28.77], [-5.27, 5.28, 27.02], [-2.63, 6.16, 26.94], [-4.41, 7.01, 25.06], [-3.52, 4.4, 25.04], [-5.27, 5.28, 23.27], [-2.61, 6.21, 23.26]], "largest_force_eV_per_A": 0.027}, "notes_on_the_results": {"warnings": ["HfSiS has few states at its Fermi level, which its faces, strain or doping can therefore move, and it's calculated without spin–orbit coupling."]}, "run_times": ["structure search with the learned potential PET-MAD and D3 (124 atoms): 251 s on 16 vCPUs (AMD EPYC).", "r²SCAN+rVV10 relaxation of a slab in our DFT code, 5 runs (60 to 124 atoms): 51 to 225 s each on 16 vCPUs (AMD EPYC).", "r²SCAN+rVV10 single point of a slab in our DFT code, 2 runs (124 atoms): 303 to 389 s each on 60 vCPUs (Intel Xeon).", "r²SCAN+rVV10 single point of a slab in our DFT code, 3 runs (60 to 64 atoms): 61 to 154 s each on 16 vCPUs (AMD EPYC, Intel Xeon)."]}